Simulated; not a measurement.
{"formula": "TiNb15", "space_group": "Pm-3m", "property": "Bader charges", "method": {"name": "r²SCAN, with Bader's analysis of the density", "program": "our DFT code", "known_error": "In our tests on over 100 crystals, our DFT code's and VASP's mean charges of an element differed by 0.01 e in the median, and by about 0.3 e at most, in perchlorates, where our DFT code's match a calculation with all the electrons."}, "notes": ["Sites are numbered by element in the order of the structure's list, and are given only where an element's atoms differ by 0.05 e or more.", "A Bader charge is not an oxidation state: in a salt it's usually smaller, and in an alloy it also counts how the atoms share the space.", "Our own script averages the atoms' charges, and gives any maximum of the density on a bond between two like atoms of a non-metal or metalloid to those atoms.", "Electrons between the atoms, as in an electride, count as an atom's unless the density has a maximum there."], "caution": "The crystal's structure or ground state is in some doubt; see the notes after the results.", "values": {"mean_charges_e": {"Ti": 0.9, "Nb": -0.06}, "charges_of_unlike_sites_e": {"Nb1": 0.0, "Nb2": 0.0, "Nb3": -0.1, "Nb4": -0.08}, "mean_basin_volumes_Å3": {"Ti": 12.2, "Nb": 18.4}}, "structure": {"cell": {"a": 6.601}, "sites": [["Ti", "1a", 0, 0, 0], ["Nb", "1b", 0.5, 0.5, 0.5], ["Nb", "3c", 0, 0.5, 0.5], ["Nb", "3d", 0.5, 0, 0], ["Nb", "8g", 0.2508, 0.2508, 0.2508]], "relaxed_in": "r²SCAN", "starting_structure": "a calculated one from the Open Quantum Materials Database"}, "ground_state": {"method": "r²SCAN", "program": "our DFT code", "energy_above_hull_meV_per_atom": 9, "magnetic_order": "antiferromagnetic", "kind_of_order_is_decided_in_this_method": false}, "notes_on_the_results": {"notes": ["The remaining notes are on the crystal's structure and ground state.", "The magnetic order is undecided, since the lowest states are too close to rank with confidence. DFT often gives a metal weak moments that the real one lacks, so this one's may not be real."]}, "run_times": {"this_property": ["Our DFT code, r²SCAN single point with Bader charges (32 atoms, 7×7×7 k-mesh, spin-polarised): 87 s on 16 vCPUs (Intel Xeon)."]}}